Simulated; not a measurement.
{"formula": "La8Ga2Ti2O19", "space_group": "Pm", "property": "Bader charges", "method": {"name": "r²SCAN, with Bader's analysis of the density", "program": "our DFT code", "known_error": "In our tests on over 100 crystals, our DFT code's and VASP's mean charges of an element differed by 0.01 e in the median, and by about 0.3 e at most, in perchlorates, where our DFT code's match a calculation with all the electrons."}, "notes": ["Sites are numbered by element in the order of the structure's list, and are given only where an element's atoms differ by 0.05 e or more.", "A Bader charge is not an oxidation state: in a salt it's usually smaller, and in an alloy it also counts how the atoms share the space.", "Our own script averages the atoms' charges, and gives any maximum of the density on a bond between two like atoms of a non-metal or metalloid to those atoms.", "The remaining notes are on the crystal's structure and ground state.", "In a wide-gap oxide of Ti, V, Nb, Ta, Mo or W, the gap in r²SCAN is typically 0 to 15% below the measured edge of absorption, by our tests."], "values": {"mean_charges_e": {"La": 2.16, "Ga": 1.82, "Ti": 2.26, "O": -1.34}, "charges_of_unlike_sites_e": {"Ga1": 1.72, "Ga2": 1.92, "O1": -1.34, "O2": -1.36, "O3": -1.36, "O4": -1.37, "O5": -1.28, "O6": -1.3, "O7": -1.31, "O8": -1.31, "O9": -1.38, "O10": -1.34, "O11": -1.36, "O12": -1.37, "O13": -1.38, "O14": -1.4, "O15": -1.3, "O16": -1.32, "O17": -1.33, "O18": -1.26, "O19": -1.4}, "mean_basin_volumes_Å3": {"La": 19.0, "Ga": 11.3, "Ti": 7.8, "O": 16.0}}, "structure": {"cell": {"a": 11.141, "b": 3.933, "c": 11.288, "beta": 90.16}, "sites": [["La", "1a", 0, 0, 0], ["La", "1a", 0.0433, 0, 0.6577], ["La", "1a", 0.4948, 0, 0.9243], ["La", "1a", 0.5369, 0, 0.2776], ["La", "1b", 0.2816, 0.5, 0.131], ["La", "1b", 0.321, 0.5, 0.5148], ["La", "1b", 0.7726, 0.5, 0.7821], ["La", "1b", 0.8039, 0.5, 0.4324], ["Ga", "1a", 0.0859, 0, 0.3415], ["Ga", "1b", 0.2056, 0.5, 0.845], ["Ti", "1a", 0.5993, 0, 0.5924], ["Ti", "1b", 0.7045, 0.5, 0.0865], ["O", "1a", 0.1405, 0, 0.1951], ["O", "1a", 0.1556, 0, 0.8406], ["O", "1a", 0.1865, 0, 0.4658], ["O", "1a", 0.3999, 0, 0.113], ["O", "1a", 0.4411, 0, 0.5583], ["O", "1a", 0.637, 0, 0.7518], ["O", "1a", 0.6613, 0, 0.0925], ["O", "1a", 0.6822, 0, 0.4478], ["O", "1a", 0.8955, 0, 0.8174], ["O", "1a", 0.9332, 0, 0.3822], ["O", "1b", 0.1173, 0.5, 0.9941], ["O", "1b", 0.1847, 0.5, 0.6765], ["O", "1b", 0.3598, 0.5, 0.9086], ["O", "1b", 0.3992, 0.5, 0.3207], ["O", "1b", 0.6193, 0.5, 0.9433], ["O", "1b", 0.6377, 0.5, 0.5937], ["O", "1b", 0.6674, 0.5, 0.2517], ["O", "1b", 0.8574, 0.5, 0.041], ["O", "1b", 0.9134, 0.5, 0.6138]], "relaxed_in": "r²SCAN", "starting_structure": "a calculated one from the Materials Project"}, "ground_state": {"method": "r²SCAN", "program": "our DFT code", "energy_above_hull_meV_per_atom": 52, "magnetic_order": "none"}, "run_times": {"this_property": ["Our DFT code, r²SCAN single point with Bader charges (31 atoms, 80 k-points): 37 s on 16 vCPUs (AMD EPYC)."]}}